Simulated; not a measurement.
{"formula": "AgZn2InS4", "space_group": "I-42m", "property": "point defect", "of": {"defect": "Co on Zn's site"}, "method": {"name": "DD-RSH-CAM supercell at one k-point, with the atoms held where r²SCAN left them after a search in PBEsol, and corrected for its size", "program": "VASP 6.6.1, with our DFT code for the band gap and the permittivities, and pydefect 0.10.1 for the correction", "known_error": "Only four levels of V to Ni in semiconductors were checked, which were 0.5 eV from measured ones on average and up to 1.2."}, "notes": ["Charges from +3 to −3 were calculated, in a supercell of 48 atoms whose images lie 10.5 Å apart. There, at one mean-value k-point, away from Γ, VASP relaxed 36 defect structures with PBEsol, and then, with r²SCAN, the best at each charge that the defect held. A relaxation stops, often at its first step in the second functional, once it is predicted to gain under 4 meV more in the first or 8 meV in the second, and that gain is counted. One that runs out of steps may have up to 50 meV left. The size correction (after Kumagai and Oba) uses a static permittivity of 9.1 to 9.3 by axis.", "VASP then ran DD-RSH-CAM on six of the defect's structures and on the perfect cell, with the atoms held. Those are the states that were stable in r²SCAN or might become so, with any other spin that lay lowest in PBEsol but that neither of the two could hold, and the hybrid hasn't tested any other charge. The valence-band top is the perfect cell's highest level, moved by r²SCAN's step from its k-point to the true top, and the gap of 2.8 eV is DD-RSH-CAM's by our DFT code. DD-RSH-CAM's share of exact exchange falls from 100% at short range to 17% at long range, which is the inverse of the crystal's electronic permittivity, and is half way between at 0.4 Å.", "Where Co has a partly filled d or f shell, its levels are less sure, since its structures and spins come from semilocal functionals, and a hybrid too can misplace such a shell.", "Only the nearest neighbours are listed, so longer bonds may be left out.", "The remaining notes are on the crystal's structure and ground state.", "r²SCAN puts Cu's and Ag's filled d levels too high, so such a compound's gap is typically 0.6 to 1.1 eV too narrow, and can close."], "caution": "Some of these results are doubtful; see the notes after them.", "values": {"host_band_gap_eV": 2.75, "stable_charges": [0], "transition_levels": []}, "structure": {"cell": {"a": 5.588, "c": 11.236}, "sites": [["Ag", "2a", 0, 0, 0], ["Zn", "4d", 0, 0.5, 0.25], ["In", "2b", 0, 0, 0.5], ["S", "8i", 0.2455, 0.2455, 0.3637]], "relaxed_in": "r²SCAN", "starting_structure": "a calculated one, made by putting other elements into a structure from the Materials Project or the Crystallography Open Database and relaxing it with the learned potential PET-OMat"}, "ground_state": {"method": "r²SCAN", "program": "our DFT code", "energy_above_hull_meV_per_atom": 18, "magnetic_order": "none"}, "notes_on_the_results": {"notes": ["The defect is neutral at every Fermi level, with no level found in the gap. No positive state was found to be stable in the gap. No negative state was found to be stable in the gap.", "Counting from the valence-band top, the study from r²SCAN's energies, in HSE06's gap of 2.2 eV, has (+1/0) at 0.25 eV. That puts (+1/0) 1.92 eV below HSE06's conduction-band bottom. Not all of that study's levels are settled.", "At a charge of 0, with three unpaired electrons and 97% of the atoms' spin on one Co, it has 4 S at 2.31 Å, where Zn had 4 S at 2.35 Å.", "In DD-RSH-CAM some of the charge is in a band at a charge of +2 and +1, so those are left out."]}, "run_times": {"this_property": ["Our DFT code, r²SCAN DFPT permittivity and Born charges with their ground state (8 atoms, 5×5×5 k-mesh, 7×7×7 k-mesh for the density and further k-points of its own for the field's response): 27 s on 16 vCPUs (AMD EPYC).", "Our DFT code, RPA@r²SCAN dielectric matrix at one q-point with its ground state (8 atoms, 4 k-points, 732 empty bands, 150 eV screening cutoff): 15 s on 16 vCPUs (AMD EPYC).", "Our DFT code, DD-RSH-CAM single point (8 atoms, 75 k-points): 29 s on 16 vCPUs (AMD EPYC).", "Our DFT code, r²SCAN single point (8 atoms, 75 k-points): 9 s on 4 vCPUs (AMD EPYC).", "Our DFT code, HSE06 single point (8 atoms, 75 k-points): 25 s on 16 vCPUs (AMD EPYC).", "Our DFT code, r²SCAN single point with band energies (8 atoms, 147 k-points, bands at 4 k-points): 10 s on 4 vCPUs (AMD EPYC).", "Our DFT code, r²SCAN DFPT Γ-point phonons, permittivity and Born charges with their ground state (8 atoms, 5×5×5 k-mesh, 7×7×7 k-mesh for the density and further k-points of its own for the field's response): 28 s on 16 vCPUs (AMD EPYC).", "pydefect, finite-size charge corrections, 46 runs: 2 to 4 s each on 4 vCPUs, summing to 1.9 min.", "Its runs, timed or not, include those on the perfect crystal, and the semilocal search for the defect's structures."]}}